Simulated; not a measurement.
{"formula": "Nb4GeC2As", "space_group": "P-6m2", "property": "plasma frequency and Fermi velocity", "method": {"name": "r²SCAN", "program": "The DFT code and BoltzTraP2 26.3.1", "known_error": "In our tests on 28 metals, its plasma frequencies missed the measured ones by 13% in the median and were mostly too high, most of all in the magnets Fe and FeSn, at 1.7 and 2.6 times the measured."}, "notes": ["BoltzTraP2 interpolated the bands from 176 irreducible k-points. The sums over the Fermi surface are at 300 K, without spin–orbit coupling. The plasma frequency is Drude's, unscreened. All electrons are taken to have one mean free path λ, which isn't calculated. Correlations that make electrons heavier are left out."], "structure": {"cell": {"a": 3.312, "c": 12.1}, "sites": [["Nb", "2g", 0, 0, 0.347], ["Nb", "2h", "1/3", "2/3", 0.1586], ["Ge", "1a", 0, 0, 0], ["C", "2i", "2/3", "1/3", 0.2517], ["As", "1d", "1/3", "2/3", 0.5]], "relaxed_in": "r²SCAN", "starting_structure": "a calculated one from the Open Quantum Materials Database"}, "values": {"plasma_frequency_eV": 4.3, "rms_fermi_velocity_1e5_m_per_s": 5.44, "resistivity_times_mean_free_path_1e-16_ohm_m2": 15.6, "lowest_plasma_frequency_eV": 4.07, "highest_plasma_frequency_eV": 4.73, "resistivity_times_mean_free_path_along_best_axis_1e-16_ohm_m2": 12.5, "resistivity_times_mean_free_path_along_worst_axis_1e-16_ohm_m2": 17.8}, "ground_state": {"method": "r²SCAN", "program": "dft", "energy_above_hull_meV_per_atom": 3, "magnetic_order": "none"}, "notes_on_the_results": {"notes": ["The plasma frequency is 4.07 eV in the ab plane and 4.73 along c, with a root mean square of 4.30. On their own k-mesh, these sums have 0.34 states per eV and atom at the Fermi level.", "The resistivity times λ is 17.8 × 10⁻¹⁶ Ω m² in the ab plane and 12.5 along c, with a harmonic mean of 15.6."]}, "run_times": {"this_property": ["r²SCAN single point with band energies, 2 runs (8 atoms, 576 k-points): 21 s (bands at 72 k-points) and 29 s (bands at 176 k-points) on 4 vCPUs (AMD EPYC).", "r²SCAN single point with band energies (8 atoms, 576 k-points, bands at 320 k-points): 18 s on 16 vCPUs (AMD EPYC).", "BoltzTraP2, band interpolation and Boltzmann transport, 2 runs (8 atoms, 5 bands): 6 s (72 irreducible k-points) and 6 s (176 irreducible k-points) on 4 vCPUs (Intel Xeon).", "Together these used 8.9 vCPU-minutes."]}}